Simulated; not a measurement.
{"formula": "Mg4PuN5", "space_group": "I4/m", "property": "refractive index and optical absorption", "method": {"name": "r²SCAN by independent particles, moved to HSE06's gap, without excitons, local fields, phonons or spin–orbit coupling", "program": "dft", "known_error": "We have no test on magnets, and in our tests on 54 other crystals with direct gaps over 1.2 eV, it missed the refractive index measured below the gap by 3% on average."}, "notes": ["In a magnet one shift for all transitions is crude, and those within an ion's own shell, which colour many such crystals, are missing. With Pu, spin–orbit coupling could lower the edge by anything from almost nothing to about 1.2 eV, and no value from this spectrum is corrected for that. If p, d or f levels of Pu form a band edge, spin–orbit coupling mixes them, which can brighten a weak or forbidden transition, though not one that parity forbids. r²SCAN misplaces the f levels of Pu, so the transitions from or to them are unreliable.", "Spin–orbit coupling, which is left out, splits a partly filled f shell, and may change the gap and this spectrum markedly.", "The onsets share the error of HSE06's gap. We have no test on such magnets, and in our tests on four magnetic dioxides of actinides HSE06 missed the measured gap by 0.3 eV on average.", "The remaining notes are on the crystal's structure and ground state.", "A partly filled 5f shell has several states in r²SCAN, and a calculation can end in one that is up to 0.1 eV per atom above the lowest, with another gap and another ranking of the magnetic orders.", "r²SCAN puts the filled 5f levels of plutonium too high and the empty ones too low, so the real gap may be much wider than r²SCAN's.", "With spin–orbit coupling a gap in r²SCAN is usually too narrow, so it needn't be nearer the real one than the gap without.", "r²SCAN can choose the wrong magnetic order, or give one to a crystal that really has none."], "caution": "The crystal's structure or ground state is in some doubt; see the notes after the results.", "structure": {"cell": {"a": 6.914, "c": 4.528}, "sites": [["Mg", "8h", 0.199, 0.4031, 0], ["Pu", "2a", 0, 0, 0], ["N", "2b", 0, 0, 0.5], ["N", "8h", 0.0877, 0.7178, 0]], "relaxed_in": "r²SCAN", "starting_structure": "a guess, made by putting other elements into another crystal's structure, and relaxing or resizing it with learned potentials"}, "values": {"refractive_index_at_long_wavelengths": 2.75, "electronic_permittivity": 7.54, "refractive_index_at_589_nm": 3.1, "refractive_index_at_589_nm_by_polarisation": {"across c": 3.11, "along c": 3.09}, "birefringence_at_long_wavelengths": 0.102, "birefringence_at_589_nm": 0.017, "abbe_number": null, "onset_of_direct_absorption_at_1_per_μm_eV": 2.46, "onset_above_band_gap_eV": 0.19, "onset_of_direct_absorption_at_10_per_μm_eV": 2.63, "direct_absorption_at_589_nm_per_μm": 0, "efficiency_of_an_ideal_solar_cell_0.5_μm_thick_by_direct_absorption_percent": 12.8}, "ground_state": {"method": "r²SCAN", "program": "dft", "energy_above_hull_meV_per_atom": 0, "magnetic_order": "antiferromagnetic"}, "notes_on_the_results": {"notes": ["Every transition is moved up by 1.05 eV, which makes the least direct gap 2.28 eV, as in HSE06. The band gap in HSE06 is 2.26 eV, and without phonons nothing is absorbed between the two.", "The transition across r²SCAN's least direct gap is forbidden or nearly so: its Kane energy 2|p|²/m is under 0.01 eV. The first transition at that point whose mean Kane energy is 1 eV or more lies 2.46 eV higher.", "The polarisations' onsets lie close together: their spread, from where one reaches 1 per μm to where all do, is 0.04 eV.", "Up to 9 eV, the mean ε₂, smoothed by 0.1 eV, has peaks of 7.2 at 2.9 eV, 8.4 at 4.9 eV and 10 at 5.9 eV.", "The mean index rises by 0.6871 from 656 to 486 nm, for an Abbe number of 3.1, which doesn't count, since the crystal absorbs at or near those wavelengths.", "Sunlight (AM1.5G) offers 9.5 mA/cm² above the band gap of 2.26 eV, of which a film 500 nm thick on a mirror, with no reflection at its front, absorbs 7.1. With only the radiative loss of a perfect absorber with that gap, a film's efficiency would be 12.8%.", "The remaining notes are on the crystal's structure and ground state.", "The ground state's moments on plutonium are the spins alone, without the orbital moments that spin–orbit coupling brings. The real moments on plutonium, and their order, may be quite different, or they may vanish.", "The ground state's band edges weren't searched for again with spin–orbit coupling, so its gap with that may be too wide."]}, "run_times": {"this_property": ["HSE06 single point with band energies, 2 runs (40 atoms, 3×3×3 k-mesh, bands at 6 k-points, spin-polarised): 7.7 to 9.1 min each on 32 vCPUs (Intel Xeon).", "PBEsol+U single point, 2 runs (40 atoms, 2×2×2 k-mesh, spin-polarised): 39 to 64 s each on 4 vCPUs (Intel Xeon).", "PBEsol+U search for the lowest filling of the orbitals (40 atoms, 2×2×2 k-mesh, spin-polarised, light settings): 6.0 min on 4 vCPUs (Intel Xeon).", "r²SCAN single point with independent-particle optics, 2 runs (40 atoms, 96 k-points, spin-polarised): 1.8 min (1 k-point for the optics, 97 empty bands) and 92 min (150 empty bands, k·p interpolation between the k-points) on 16 vCPUs (Intel Xeon).", "Together these used 34 vCPU-hours."]}}